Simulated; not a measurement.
{"formula": "Mg3RuRh2In3", "space_group": "P-62m", "property": "plasma frequency and Fermi velocity", "method": {"name": "r²SCAN", "program": "The DFT code and BoltzTraP2 26.3.1", "known_error": "In our tests on 28 metals, its plasma frequencies missed the measured ones by 13% in the median and were mostly too high, most of all in the magnets Fe and FeSn, at 1.7 and 2.6 times the measured."}, "notes": ["BoltzTraP2 interpolated the bands from 285 irreducible k-points. The sums over the Fermi surface are at 300 K, without spin–orbit coupling. The plasma frequency is Drude's, unscreened. All electrons are taken to have one mean free path λ, which isn't calculated. Correlations that make electrons heavier are left out."], "values": {"plasma_frequency_eV": 4.36, "rms_fermi_velocity_1e5_m_per_s": 5.88, "resistivity_times_mean_free_path_1e-16_ohm_m2": 15.6, "lowest_plasma_frequency_eV": 3.79, "highest_plasma_frequency_eV": 4.62, "resistivity_times_mean_free_path_along_best_axis_1e-16_ohm_m2": 14.1, "resistivity_times_mean_free_path_along_worst_axis_1e-16_ohm_m2": 19.5}, "structure": {"cell": {"a": 7.633, "c": 3.18}, "sites": [["Mg", "3f", 0.3841, 0, 0], ["Ru", "1a", 0, 0, 0], ["Rh", "2d", "1/3", "2/3", 0.5], ["In", "3g", 0.7129, 0, 0.5]], "relaxed_in": "r²SCAN", "starting_structure": "a calculated one from the Alexandria database"}, "ground_state": {"method": "r²SCAN", "program": "dft", "energy_above_hull_meV_per_atom": 110, "magnetic_order": "none"}, "notes_on_the_results": {"notes": ["The plasma frequency is 4.62 eV in the ab plane and 3.79 along c, with a root mean square of 4.36. On their own k-mesh, these sums have 0.38 states per eV and atom at the Fermi level.", "The resistivity times λ is 14.1 × 10⁻¹⁶ Ω m² in the ab plane and 19.5 along c, with a harmonic mean of 15.6."]}, "run_times": {"this_property": ["r²SCAN single point with band energies, 2 runs (9 atoms, 300 k-points): 26 s (bands at 132 k-points) and 46 s (bands at 56 k-points) on 4 vCPUs (Intel Xeon).", "r²SCAN single point with band energies, 3 runs (9 atoms, 300 k-points): from 12 s to 27 s (both of those: bands at 320 k-points) on 16 vCPUs, summing to 54 s.", "BoltzTraP2, band interpolation and Boltzmann transport, 3 runs (9 atoms, 6 bands): from 5 s (56 irreducible k-points) to 8 s (285 irreducible k-points) on 4 vCPUs (AMD EPYC), summing to 19 s.", "Together these used 20 vCPU-minutes."]}}